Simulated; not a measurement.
{"formula": "CuPdO2", "space_group": "Pmna", "property": "infrared spectrum", "method": {"name": "r²SCAN, from the harmonic vibrations at Γ and the Born charges, with those charges from Berry phases, and with the electronic permittivity in HSE06", "program": "our DFT code", "known_error": "In our tests of r²SCAN on 200 measured infrared and Raman lines of 41 crystals, half of the frequencies were within 1.6% and nine in ten within 7%, soft ones worst, but no intensity was compared with a measurement; none of those tests was on a magnet."}, "notes": ["In our tests HSE06's electronic permittivity was 5% below the measured one in MnO, and 7 to 25% below PBEsol+U's in four oxides.", "Only a few kinds of bond are examined in naming a mode's motion, so it may also stretch others.", "The lines are at their harmonic, transverse frequencies. Stability away from Γ wasn't calculated. Intensities are areas, averaged over directions and for a mole of the formula as it's written. A relative one has the largest as 100, and is null where symmetry forbids the line. Brackets give the direction of the field that is absorbed. Only the main shares of the kinetic energy are given.", "The remaining notes are on the crystal's structure and ground state.", "r²SCAN can choose the wrong magnetic order, or give one to a crystal that really has none."], "caution": "Some of these results are doubtful; see the notes after them.", "structure": {"cell": {"a": 5.247, "b": 4.184, "c": 4.214}, "sites": [["Cu", "2a", 0, 0, 0], ["Pd", "2c", 0.5, 0.5, 0], ["O", "4g", 0.25, 0.2333, 0.25]], "relaxed_in": "r²SCAN", "starting_structure": "a calculated one from the Materials Project"}, "values": {"infrared_active_lines": 12, "strongest_line_cm-1": 599, "its_intensity_km_per_mol": 477, "total_intensity_km_per_mol": 1435, "highest_polar_longitudinal_frequency_cm-1": 659, "lines": [{"frequency_cm-1": 112, "symmetry": "B1u (∥ c)", "relative_intensity": 2, "raman_active": false, "kinetic_energy": "Cu 68%, Pd 32%"}, {"frequency_cm-1": 155, "symmetry": "B2u (∥ b)", "relative_intensity": 2, "raman_active": false, "kinetic_energy": "Cu 87%"}, {"frequency_cm-1": 170, "symmetry": "B1u (∥ c)", "relative_intensity": 2, "raman_active": false, "kinetic_energy": "Pd 66%, Cu 31%"}, {"frequency_cm-1": 177, "symmetry": "B2u (∥ b)", "relative_intensity": 5, "raman_active": false, "kinetic_energy": "Pd 87%"}, {"frequency_cm-1": 209, "symmetry": "B3u (∥ a)", "relative_intensity": 4, "raman_active": false, "kinetic_energy": "Cu 57%, Pd 35%"}, {"frequency_cm-1": 210, "symmetry": "Au", "relative_intensity": null, "raman_active": false, "kinetic_energy": "Pd 52%, Cu 41%"}, {"frequency_cm-1": 249, "symmetry": "B1u (∥ c)", "relative_intensity": 3, "raman_active": false, "kinetic_energy": "Cu 58%, Pd 35%"}, {"frequency_cm-1": 299, "symmetry": "Au", "relative_intensity": null, "raman_active": false, "kinetic_energy": "Cu 56%, Pd 44%"}, {"frequency_cm-1": 328, "symmetry": "B2u (∥ b)", "relative_intensity": 4, "raman_active": false, "kinetic_energy": "Cu 66%, Pd 34%"}, {"frequency_cm-1": 342, "symmetry": "B1g", "relative_intensity": null, "raman_active": true, "kinetic_energy": "O 100%", "motion": "stretches Cu–O"}, {"frequency_cm-1": 399, "symmetry": "B2g", "relative_intensity": null, "raman_active": true, "kinetic_energy": "O 100%", "motion": "stretches Pd–O and Cu–O"}, {"frequency_cm-1": 477, "symmetry": "B3g", "relative_intensity": null, "raman_active": true, "kinetic_energy": "O 100%", "motion": "stretches Cu–O"}, {"frequency_cm-1": 487, "symmetry": "Ag", "relative_intensity": null, "raman_active": true, "kinetic_energy": "O 100%", "motion": "stretches Pd–O and Cu–O"}, {"frequency_cm-1": 503, "symmetry": "B1g", "relative_intensity": null, "raman_active": true, "kinetic_energy": "O 100%", "motion": "stretches Pd–O"}, {"frequency_cm-1": 514, "symmetry": "Au", "relative_intensity": null, "raman_active": false, "kinetic_energy": "O 92%", "motion": "stretches Pd–O and Cu–O"}, {"frequency_cm-1": 515, "symmetry": "B3u (∥ a)", "relative_intensity": 0, "raman_active": false, "kinetic_energy": "O 92%", "motion": "stretches Cu–O"}, {"frequency_cm-1": 542, "symmetry": "B2u (∥ b)", "relative_intensity": 87, "raman_active": false, "kinetic_energy": "O 81%", "motion": "stretches Pd–O and Cu–O"}, {"frequency_cm-1": 547, "symmetry": "B1u (∥ c)", "relative_intensity": 89, "raman_active": false, "kinetic_energy": "O 81%", "motion": "stretches Pd–O and Cu–O"}, {"frequency_cm-1": 599, "symmetry": "B3u (∥ a)", "relative_intensity": 100, "raman_active": false, "kinetic_energy": "O 84%", "motion": "stretches Pd–O"}, {"frequency_cm-1": 630, "symmetry": "B3g", "relative_intensity": null, "raman_active": true, "kinetic_energy": "O 100%", "motion": "stretches Pd–O"}, {"frequency_cm-1": 632, "symmetry": "B1u (∥ c)", "relative_intensity": 2, "raman_active": false, "kinetic_energy": "O 93%", "motion": "stretches Cu–O and Pd–O"}]}, "ground_state": {"method": "r²SCAN", "program": "our DFT code", "energy_above_hull_meV_per_atom": 0, "magnetic_order": "antiferromagnetic"}, "notes_on_the_results": {"notes": ["By symmetry, the optical modes are Ag + 2B1g + B2g + 2B3g, seen in Raman spectra alone; 5B1u + 4B2u + 3B3u, seen in infrared spectra alone; and 3Au, seen in neither.", "The second strongest line, at 547 cm⁻¹, is 89% as strong as the strongest, so a small error could make them change places.", "The Born charges, as means over directions and each element's atoms, are 2.16 for Cu, 1.23 for Pd and −1.69 for O. A line's dipole needn't follow from the mean Born charges, since their principal values run from 1.20 to 3.15 for Cu, from −0.82 to 2.99 for Pd and from −2.09 to −1.33 for O.", "The remaining notes are on the crystal's structure and ground state.", "Only estimates put some other structures of this formula higher, so one may still be lower. They rest partly on a stored DFT result in VASP's r²SCAN, shifted by a fit to the scale of our DFT code's r²SCAN, and partly on a structure that a learned potential relaxed, and DFT didn't.", "Without a U, the gap in r²SCAN of a compound with moments on an open d shell can be several times too narrow."]}, "run_times": {"this_property": ["Our DFT code, r²SCAN finite-difference Γ-point phonons with their ground state (16 atoms, 120 k-points, spin-polarised): 3.4 min on 16 vCPUs (AMD EPYC).", "Our DFT code, r²SCAN single point with Berry-phase polarisation, 8 runs (16 atoms, 315 k-points, spin-polarised): 16 to 59 s each on 16 vCPUs (AMD EPYC), summing to 5.8 min.", "Our DFT code, HSE06 single point (16 atoms, 48 k-points, spin-polarised): 36 s on 16 vCPUs (AMD EPYC).", "Our DFT code, HSE06 DFPT permittivity and Born charges with their ground state (16 atoms, 48 k-points, further k-points of its own for the field's response, spin-polarised): 4.1 min on 32 vCPUs (AMD EPYC).", "Together these used 4.8 vCPU-hours."]}}